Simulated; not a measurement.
{"formula": "PdTiSe4", "space_group": "P2/m", "property": "one free layer's structure and bands, and the energy to peel it off the crystal", "method": {"name": "r²SCAN+rVV10", "program": "dft", "known_error": "In our tests its exfoliation energies lay within the wide scatter of measurements for three crystals and 35% under the one measurement for a fourth, and of gapless layers only graphene has been compared, whose work function it put 0.3 eV too low."}, "notes": ["The layer's values leave out spin–orbit coupling.", "The shortest contact between the crystal's layers is Se–Se.", "The layer was relaxed with about 14 Å of vacuum between its images, keeping its symmetry, and wasn't tested for distortions or unstable vibrations. Its cell is converged to about 0.3% by its stress, with any steps made between relaxations in fixed cells.", "The space group and the ground state are the bulk crystal's, as are the sizes of the errors in the later notes, though their warnings about the method hold for the layer too."], "caution": "Some of these results are doubtful; see the notes after them.", "structure": {"free_layer": {"layer_group_in_its_standard_setting": "p2/m11", "cell": {"a": 3.591, "b": 6.075, "gamma": 90.0}, "columns": ["element", "x", "y", "height_Å"], "atoms": [["Pd", 0.0, 0.0, 0.0], ["Ti", 0.5, 0.5, 0.0], ["Se", 0.0, 0.3347, -1.518], ["Se", 0.5, 0.8407, -1.476], ["Se", 0.5, 0.1593, 1.476], ["Se", 0.0, 0.6653, 1.518]], "relaxed_in": "r²SCAN+rVV10"}, "bulk_crystal": {"cell": {"a": 6.048, "b": 3.595, "c": 6.467, "beta": 107.94}, "sites": [["Pd", "1a", 0, 0, 0], ["Ti", "1e", 0.5, 0.5, 0], ["Se", "2m", 0.2552, 0, 0.7526], ["Se", "2n", 0.2385, 0.5, 0.2417]], "relaxed_in": "r²SCAN+rVV10", "starting_structure": "a calculated one from the Alexandria database"}}, "values": {"exfoliation_energy_meV_per_Å2": 20.6, "exfoliation_energy_meV_per_atom": 75, "exfoliation_energy_from_a_better_stacking_meV_per_Å2": 22.1, "layer_band_gap_eV": 0.0, "layer_states_at_fermi_level_per_eV_per_atom": 0.24, "layer_band_overlap_eV": 0.26, "layer_work_function_eV": 5.43, "layer_magnetic_order": "none", "layer_thickness_between_outermost_nuclei_Å": 3.04, "layer_strain_when_freed_percent": {"least": -0.1, "greatest": 0.4}, "layer_spacing_in_the_crystal_Å": 6.15, "shortest_contact_between_layers_Å": 3.74}, "ground_state": {"method": "r²SCAN+rVV10", "program": "dft", "energy_above_hull_meV_per_atom": 72, "magnetic_order": "none"}, "notes_on_the_results": {"notes": ["By an estimate from runs of rigid layers, the crystal would gain 1.5 meV/Å² by sliding its layers to another stacking.", "The layer's bands overlap only slightly, and the method makes gaps too narrow, so the real layer may have one."]}, "run_times": {"this_property": ["r²SCAN+rVV10 single point, 12 runs (6 atoms): from 11 s (1,584 k-points) to 55 s (144 k-points, spin-polarised, cell with vacuum) on 16 vCPUs, summing to 5.0 min.", "r²SCAN+rVV10 single point, 2 runs (6 atoms, 144 k-points, cell with vacuum): 12 to 29 s each on 4 vCPUs.", "r²SCAN+rVV10 relaxation in a fixed cell, 4 runs (6 atoms, 144 k-points, cell with vacuum, 4 steps): 9 to 17 s each on 16 vCPUs, summing to 49 s.", "r²SCAN+rVV10 single point with band energies, 2 runs (6 atoms, 144 k-points, cell with vacuum): 9 s (bands at 187 k-points) and 15 s (bands at 61 k-points) on 16 vCPUs.", "Together these used 1.7 vCPU-hours."]}}